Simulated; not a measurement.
{"formula": "LaFeB", "space_group": "P4/nmm", "property": "orbital make-up of the electronic states", "method": {"name": "r²SCAN+rVV10, with Löwdin's projections of the states", "program": "our DFT code", "known_error": "In our tests on 61 crystals, our DFT code and VASP agreed within 0.05 eV on a centre and 1 point on a share nine times in ten, but another choice of orbitals often changes a share by 10 to 60% of itself, and typically moves a centre by 0.1 eV, or by 0.3 for an early metal's d and 0.7 for a metal's p."}, "notes": ["Our DFT code projects the states on free atoms' orbitals, made orthogonal by Löwdin's method, and our own script averages over energy, so counts and shares are approximate.", "A shell's centre is the mean energy of the middle 80% of its filled states, over all its element's atoms, and its marks are the means around their 10% and 90% points. Its count includes its share of the bonds, so a formally empty shell has one too.", "Energies are from the Fermi level, and states are counted down to −12 eV, or −17 for La 5d and B 2p. A shell may have gaps between its marks, so its centre is a mean and needn't be a level. Weight in a distant band can pull a mark far out, and the centre too.", "Densities of states are of both spins, and are converged to about 5%, except beside narrow peaks and in dips. Those at the Fermi level are averaged over about 0.1 eV, so beside a steep edge they take in its tail.", "The rest of the states lies in shells that aren't named, such as most elements' outer s, or in no orbital, as between the atoms. Most metals' empty p shells aren't projected on, so their neighbours' counts and shares take in part of that weight.", "The d shell of La is wide enough to take in part of the neighbours' states, so its weight in the filled states and at the Fermi level can be too high.", "The f shell of La is empty in the free atom, so its count is mixed in from other states, and its weight in the filled states and at the Fermi level depends much on the projection.", "The remaining notes are on the crystal's structure and ground state.", "r²SCAN puts the magnetic metals Cr, Fe and Co too low in energy beside many of their compounds, so one that has been made can seem unstable, most of all where that element is among its competing phases.", "r²SCAN+rVV10 can give a metal moments that are too large, or that the real one lacks, and can choose the wrong order."], "caution": "The crystal's structure or ground state is in some doubt; see the notes after the results.", "structure": {"origin_choice": 2, "cell": {"a": 3.445, "c": 9.234}, "sites": [["La", "2c", 0.25, 0.25, 0.2915], ["Fe", "2a", 0.75, 0.25, 0], ["B", "2c", 0.25, 0.25, 0.8714]], "relaxed_in": "r²SCAN+rVV10", "starting_structure": "a calculated one, made by putting other elements into a structure from the Materials Project or the Crystallography Open Database and relaxing it with the learned potential PET-OMat"}, "values": {"filled_shells": {"La 5d": {"electrons_per_atom": 2.2, "centre_eV": -1.85, "lower_mark_eV": -6.1, "upper_mark_eV": -0.3}, "La 4f": {"electrons_per_atom": 0.2, "centre_eV": -1.5, "lower_mark_eV": -4.9, "upper_mark_eV": -0.2}, "Fe 3d": {"electrons_per_atom": 6.7, "centre_eV": -2.69, "lower_mark_eV": -4.9, "upper_mark_eV": -0.9}, "B 2p": {"electrons_per_atom": 2.5, "centre_eV": -2.82, "lower_mark_eV": -5.4, "upper_mark_eV": -0.9}}, "states_at_the_fermi_level_per_eV_per_atom": 0.33, "mean_states_per_eV_per_atom_in_ranges_from_the_fermi_level": {"−1.5 to 0 eV": 0.74, "−0.3 to 0 eV": 0.71, "0 to 0.3 eV": 0.29, "0 to 1.5 eV": 0.85}, "shares_at_the_fermi_level_percent": {"La 5d": 45, "Fe 3d": 32, "B 2p": 10, "La 4f": 5, "the rest": 8}, "states_at_the_fermi_level_per_eV_per_atom_of_its_element": {"La 5d": 0.44, "La 4f": 0.045, "Fe 3d": 0.32, "B 2p": 0.097}}, "ground_state": {"method": "r²SCAN+rVV10", "program": "our DFT code", "energy_above_hull_meV_per_atom": 42, "magnetic_order": "antiferromagnetic"}, "notes_on_the_results": {"notes": ["Within 1.5 eV of the Fermi level the density of states, per eV and atom and averaged over about 0.1 eV, is highest (1.16) at +0.55 eV. Within 1.5 eV of the Fermi level it is lowest (0.22) at +0.10 eV.", "The remaining notes are on the crystal's structure and ground state.", "The crystal's relaxation moved far from the starting structure."]}, "run_times": {"this_property": ["Our DFT code, r²SCAN+rVV10 single point with density of states (12 atoms, 300 k-points, 1,444-point k-mesh for the density of states, spin-polarised): 35 s on 16 vCPUs (AMD EPYC)."]}}